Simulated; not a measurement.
{"material": "amorphous SiO₂/largely crystalline HfO₂ with an oxide layer of 75% Li and 25% Mo", "family": "dipole layers between amorphous silica and largely crystalline hafnia", "design": {"dopant": "Mo", "codopant": "Li", "share": 75}, "added_cations_1e14_per_cm2": {"Li": 5.44, "Mo": 1.81}, "method": "Learned potentials made this structure. NEP89 quenched the two films, and PET-MAD relaxed them, and then, with every mass set to 25 u, melted the middle of the stack at 5000 K, held it at 3200 K for 4.5 ps, cooled it to 1400 K in 9 ps and then to 100 K, and relaxed it. r²SCAN at 500 eV (PAW, Γ point, dipole correction) then relaxed it for up to 12 steps, towards 0.12 eV/Å. Atoms tagged 0 stayed where the potentials put them, and those tagged 2 moved as one body. The undoped stacks' and crystalline oxides' values were calculated beforehand in the DFT code, with the same PAW files. A threshold shift is the vacuum step of a blank, which is the same stack with a layer of HfO₂, less this stack's.", "check_against_measurements": "This method missed its check: for six elements, differences between mean shifts were 0.32 V off, where 0.25 was allowed and predicting no change gives 0.44. That supports a large change's direction, and not its size. The other quantities are unchecked. No measured shift was compared for Li. No measured shift was compared for Mo.", "limits": "There is no silicon channel, gate metal or fixed charge, and the layer was put at the interface by hand. The potentials have no explicit long-range electrostatics. PET-MAD's energies favour large dipoles more than r²SCAN's do, so it probably exaggerates differences between layers. The slab's free faces can set its gap. The melt's height is fixed by an assumed volume for each oxide, which the added thickness mostly repeats.", "note": "This is one small glass. Its step scatters from glass to glass by 0.6 to 1.2 V, depending on the layer, so only the mean of many is a prediction. A state's shares are as the DFT code divides it among the atoms, and another division would give other shares.", "zero_of_the_shifts": "The blank only adds HfO₂ to HfO₂, which should shift nothing, yet its vacuum step lies 0.26 ± 0.05 V from that of the stack with no layer, for an unknown cause. So the zero of these shifts is unsure by about that much, and those from the blank were mostly more negative than the measured ones.", "threshold_shift_of_all_cells_V": {"mean": -0.818, "standard_error": 0.082, "cells": 128, "mean_from_the_stack_with_no_layer": -0.553}, "r2SCAN": {"vacuum_step_hafnia_less_silica_eV": -2.445, "slab_gap_eV": 2.547, "highest_filled_state_shares": {"O": 0.94, "Si": 0.04, "Hf": 0.0, "Li": 0.02, "Mo": 0.0}, "lowest_empty_state_shares": {"O": 0.41, "Si": 0.0, "Hf": 0.04, "Li": 0.0, "Mo": 0.55}, "threshold_shift_V": 1.494, "largest_force_left_eV_per_angstrom": 0.084, "dopants": {"Li": {"effective_coordination_number": 2.84, "oxygen_bond_angstrom": 1.911, "share_of_its_oxygens_on_Si": 0.73, "share_of_its_oxygens_on_Hf": 0.27}, "Mo": {"effective_coordination_number": 4.07, "oxygen_bond_angstrom": 1.802, "share_of_its_oxygens_on_Si": 0.0, "share_of_its_oxygens_on_Hf": 0.7}}, "Si_O_Si_bridges": 45, "oxygens_on_one_Si": 7, "O_O_bonds": 0}, "structure_from_the_learned_potentials": {"cell_angstrom": [10.5, 10.5, 28.0], "elements": "O O O O Si O O Si O O O Si O O Si O O Si O O O O O O O O O O Si O Si O Si O O Si O Si O O O O Si O Si O O Si O O Si Si Si O O Si O O O O O Si Si O Si Si O Si Si Si O O O O O O O O O O Hf Hf Hf Hf Hf O Hf O O Hf Hf O O O O O O O O Hf O O O Hf Hf O Hf O O Hf Hf O Hf O O Hf O O O O O O Hf O O Hf Hf Hf O O Hf Hf Hf O Hf O O O O O O O O O Li Li O O O Li Mo Mo Li O Li O O O Li O O", "tags": "01000010101100001000110010110110011101110110101010101000111111100011011021212121222121112212122222112212122111122221211112211211211122221111122111111111111111111", "positions_angstrom": [[1.927, 1.31, 7.555], [8.572, 9.019, 12.98], [3.949, 4.829, 5.783], [0.362, 1.265, 5.434], [1.901, 1.433, 5.922], [4.692, 8.739, 5.299], [6.348, 6.339, 12.641], [2.369, 4.428, 5.913], [8.558, 7.054, 14.606], [0.579, 6.617, 7.357], [10.236, 6.22, 11.859], [5.436, 5.53, 11.637], [9.398, 4.539, 7.134], [5.057, 4.369, 7.984], [8.849, 8.543, 5.979], [2.846, 0.21, 5.407], [10.192, 3.057, 12.388], [0.757, 1.27, 8.671], [10.086, 7.746, 5.258], [2.122, 8.178, 5.778], [10.489, 9.258, 11.569], [8.846, 4.466, 13.998], [7.41, 8.107, 5.346], [7.438, 3.297, 8.36], [5.871, 2.699, 10.13], [5.612, 6.641, 6.593], [4.68, 7.922, 9.412], [2.417, 8.455, 10.778], [5.364, 5.053, 6.553], [1.445, 1.115, 12.238], [5.863, 2.681, 11.748], [6.166, 9.104, 7.417], [8.04, 3.655, 6.883], [9.347, 0.898, 11.444], [0.082, 4.99, 9.469], [9.148, 8.01, 9.121], [9.86, 1.13, 7.866], [8.26, 8.658, 14.54], [5.031, 1.255, 11.912], [0.584, 2.285, 9.931], [2.357, 2.89, 5.36], [8.483, 9.171, 10.011], [8.665, 3.63, 12.597], [6.804, 4.389, 6.072], [0.222, 1.776, 11.477], [1.598, 4.3, 7.369], [4.745, 9.069, 11.791], [5.981, 8.136, 6.11], [7.111, 10.363, 11.595], [1.528, 5.65, 5.159], [5.597, 10.364, 11.184], [9.491, 1.085, 6.279], [6.142, 3.948, 9.149], [8.904, 10.156, 5.828], [3.611, 9.394, 7.605], [0.962, 7.053, 5.84], [5.027, 4.006, 12.21], [0.25, 7.992, 9.363], [8.592, 6.591, 9.67], [1.168, 10.394, 9.448], [6.081, 5.236, 10.147], [8.729, 9.874, 11.497], [3.939, 7.939, 10.858], [8.875, 8.168, 7.553], [4.966, 9.235, 8.496], [0.256, 5.11, 7.872], [4.056, 6.441, 11.446], [9.533, 5.604, 10.572], [3.306, 9.262, 6.006], [0.989, 9.054, 10.307], [5.259, 10.407, 9.582], [8.444, 2.309, 6.059], [2.527, 6.508, 22.779], [2.728, 0.184, 19.087], [2.523, 1.259, 22.782], [0.531, 4.869, 17.056], [6.024, 8.948, 22.838], [9.385, 0.069, 19.224], [4.272, 1.298, 20.828], [7.68, 5.147, 16.927], [9.525, 5.137, 21.308], [4.275, 2.552, 22.412], [0.776, 7.8, 22.41], [9.546, 5.616, 15.636], [7.774, 7.801, 22.409], [0.664, 0.135, 17.269], [0.753, 6.534, 18.586], [0.392, 8.515, 18.489], [7.774, 1.301, 20.827], [0.775, 2.55, 22.41], [0.532, 1.484, 18.715], [2.525, 8.949, 22.841], [4.195, 2.984, 17.492], [0.776, 4.022, 21.022], [0.771, 1.3, 20.826], [2.525, 3.7, 22.839], [9.524, 6.505, 22.78], [7.772, 6.551, 20.825], [4.24, 5.418, 17.076], [2.205, 9.168, 17.765], [6.023, 6.507, 22.78], [9.525, 3.696, 22.833], [7.506, 8.366, 18.049], [2.527, 10.387, 21.313], [9.391, 9.337, 17.419], [6.024, 1.258, 22.782], [6.025, 5.137, 21.309], [8.47, 4.54, 11.248], [9.552, 5.546, 19.265], [7.942, 6.433, 18.527], [4.356, 1.431, 18.762], [7.774, 9.274, 21.022], [6.025, 10.387, 21.312], [9.525, 8.945, 22.833], [6.025, 3.699, 22.836], [7.835, 1.488, 18.749], [4.273, 6.548, 20.823], [9.504, 7.053, 17.18], [6.016, 5.645, 18.997], [6.294, 2.793, 18.659], [2.489, 5.296, 19.083], [4.274, 4.022, 21.022], [4.274, 7.799, 22.41], [9.432, 2.568, 18.404], [1.402, 8.406, 13.636], [7.775, 2.552, 22.41], [6.134, 9.532, 17.042], [5.884, 4.262, 17.334], [4.275, 9.272, 21.023], [2.069, 7.037, 16.963], [2.419, 4.242, 17.257], [4.062, 6.747, 18.667], [9.526, 10.387, 21.31], [0.779, 9.273, 21.023], [2.525, 5.137, 21.31], [7.774, 4.023, 21.021], [9.39, 9.381, 15.444], [4.58, 8.421, 17.686], [5.93, 0.165, 19.098], [7.76, 0.317, 17.136], [5.714, 3.141, 15.433], [9.525, 1.255, 22.782], [0.774, 6.548, 20.825], [2.779, 3.12, 15.448], [8.111, 6.187, 12.981], [10.349, 7.789, 12.73], [4.656, 0.636, 16.8], [6.742, 8.938, 15.17], [4.069, 1.066, 14.227], [3.195, 1.072, 12.502], [2.156, 7.555, 14.966], [4.263, 2.107, 15.555], [0.65, 5.096, 13.005], [2.554, 9.175, 15.785], [5.415, 7.647, 13.605], [2.553, 7.85, 19.292], [3.676, 6.996, 14.394], [7.307, 2.702, 12.538], [0.828, 10.108, 13.106], [0.812, 6.119, 14.737], [2.023, 2.705, 18.428]]}, "structure_after_r2SCAN": {"cell_angstrom": [10.5, 10.5, 28.0], "elements": "O O O O Si O O Si O O O Si O O Si O O Si O O O O O O O O O O Si O Si O Si O O Si O Si O O O O Si O Si O O Si O O Si Si Si O O Si O O O O O Si Si O Si Si O Si Si Si O O O O O O O O O O Hf Hf Hf Hf Hf O Hf O O Hf Hf O O O O O O O O Hf O O O Hf Hf O Hf O O Hf Hf O Hf O O Hf O O O O O O Hf O O Hf Hf Hf O O Hf Hf Hf O Hf O O O O O O O O O Li Li O O O Li Mo Mo Li O Li O O O Li O O", "tags": "01000010101100001000110010110110011101110110101010101000111111100011011021212121222121112212122222112212122111122221211112211211211122221111122111111111111111111", "positions_angstrom": [[1.927, 1.31, 7.555], [8.545, 8.941, 12.894], [3.949, 4.829, 5.783], [0.362, 1.265, 5.434], [1.901, 1.433, 5.922], [4.692, 8.739, 5.299], [6.344, 6.31, 12.622], [2.369, 4.428, 5.913], [8.551, 6.992, 14.537], [0.579, 6.617, 7.357], [10.182, 6.184, 11.85], [5.423, 5.508, 11.621], [9.398, 4.539, 7.134], [5.057, 4.369, 7.984], [8.849, 8.543, 5.979], [2.846, 0.21, 5.407], [10.192, 3.053, 12.352], [0.757, 1.27, 8.671], [10.086, 7.746, 5.258], [2.122, 8.178, 5.778], [10.5, 9.266, 11.559], [8.831, 4.409, 13.95], [7.41, 8.107, 5.346], [7.438, 3.297, 8.36], [5.846, 2.685, 10.102], [5.612, 6.641, 6.593], [4.7, 7.909, 9.401], [2.433, 8.46, 10.744], [5.364, 5.053, 6.553], [1.442, 1.117, 12.232], [5.853, 2.666, 11.713], [6.166, 9.104, 7.417], [8.04, 3.655, 6.883], [9.342, 0.894, 11.425], [0.081, 4.979, 9.467], [9.146, 7.999, 9.111], [9.86, 1.13, 7.866], [8.239, 8.585, 14.443], [5.03, 1.241, 11.894], [0.598, 2.284, 9.928], [2.357, 2.89, 5.36], [8.49, 9.172, 9.986], [8.65, 3.588, 12.542], [6.804, 4.389, 6.072], [0.22, 1.764, 11.459], [1.598, 4.3, 7.369], [4.764, 9.039, 11.783], [5.981, 8.136, 6.11], [7.115, 10.361, 11.58], [1.528, 5.65, 5.159], [5.601, 10.347, 11.181], [9.491, 1.085, 6.279], [6.138, 3.939, 9.135], [8.904, 10.156, 5.828], [3.611, 9.394, 7.605], [0.962, 7.053, 5.84], [5.011, 3.984, 12.192], [0.244, 7.969, 9.378], [8.578, 6.579, 9.648], [1.158, 10.388, 9.437], [6.076, 5.218, 10.144], [8.732, 9.864, 11.465], [3.947, 7.926, 10.836], [8.875, 8.168, 7.553], [4.966, 9.235, 8.496], [0.256, 5.11, 7.872], [4.048, 6.427, 11.432], [9.507, 5.58, 10.541], [3.306, 9.262, 6.006], [0.995, 9.048, 10.292], [5.246, 10.403, 9.585], [8.444, 2.309, 6.059], [2.5, 6.443, 22.654], [2.694, 0.134, 18.973], [2.496, 1.194, 22.657], [0.486, 4.811, 16.952], [5.997, 8.883, 22.712], [9.352, -0.013, 19.105], [4.244, 1.233, 20.702], [7.66, 5.087, 16.813], [9.498, 5.072, 21.182], [4.248, 2.487, 22.287], [0.749, 7.735, 22.284], [9.511, 5.544, 15.558], [7.746, 7.736, 22.284], [0.634, 0.048, 17.145], [0.729, 6.472, 18.478], [0.379, 8.449, 18.381], [7.747, 1.236, 20.702], [0.748, 2.485, 22.285], [0.508, 1.395, 18.581], [2.498, 8.884, 22.716], [4.148, 2.931, 17.403], [0.749, 3.957, 20.896], [0.744, 1.235, 20.7], [2.498, 3.635, 22.714], [9.496, 6.44, 22.654], [7.745, 6.486, 20.7], [4.23, 5.344, 16.945], [2.196, 9.093, 17.661], [5.996, 6.442, 22.654], [9.498, 3.631, 22.708], [7.468, 8.289, 17.928], [2.5, 10.322, 21.188], [9.372, 9.252, 17.304], [5.997, 1.194, 22.657], [5.997, 5.072, 21.183], [8.451, 4.498, 11.197], [9.514, 5.478, 19.15], [7.904, 6.361, 18.413], [4.349, 1.368, 18.638], [7.747, 9.209, 20.896], [5.998, 10.322, 21.187], [9.498, 8.88, 22.708], [5.998, 3.634, 22.711], [7.813, 1.41, 18.617], [4.245, 6.484, 20.697], [9.48, 6.999, 17.096], [5.986, 5.557, 18.886], [6.271, 2.706, 18.51], [2.47, 5.216, 18.969], [4.247, 3.957, 20.897], [4.247, 7.734, 22.284], [9.407, 2.477, 18.272], [1.501, 8.305, 13.48], [7.748, 2.487, 22.285], [6.108, 9.457, 16.927], [5.859, 4.188, 17.189], [4.248, 9.207, 20.898], [2.091, 6.938, 16.886], [2.378, 4.194, 17.12], [4.031, 6.669, 18.533], [9.499, 10.322, 21.185], [0.751, 9.208, 20.898], [2.498, 5.072, 21.184], [7.747, 3.958, 20.895], [9.374, 9.31, 15.339], [4.55, 8.356, 17.585], [5.917, 0.092, 18.992], [7.73, 0.235, 17.014], [5.686, 3.047, 15.347], [9.498, 1.19, 22.657], [0.747, 6.483, 20.7], [2.749, 3.085, 15.331], [8.119, 6.155, 12.889], [10.363, 7.766, 12.663], [4.62, 0.563, 16.709], [6.721, 8.858, 15.069], [4.014, 0.992, 14.155], [3.196, 1.192, 12.412], [2.162, 7.446, 14.848], [4.211, 2.042, 15.474], [0.622, 5.003, 12.921], [2.496, 9.078, 15.684], [5.402, 7.629, 13.543], [2.528, 7.771, 19.196], [3.708, 6.884, 14.357], [7.294, 2.67, 12.502], [0.921, 10.068, 13.086], [0.817, 6.054, 14.661], [1.939, 2.654, 18.261]]}, "run_times": ["melt and quench of 2 cells with the learned potential PET-MAD, 64 runs (161 atoms): 2,026 to 5,312 s each on 4 vCPUs (AMD EPYC, Intel Xeon).", "r²SCAN relaxation, 128 runs (161 atoms): 101 to 1,311 s each on 16 vCPUs (AMD EPYC, Intel Xeon).", "HSE06 single point, 4 runs (161 atoms): 416 to 1,036 s each on 16 vCPUs (AMD EPYC, Intel Xeon)."]}